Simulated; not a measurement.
{"formula": "RbZn(HSeO3)2Cl", "space_group": "P2/c", "property": "point defect", "of": {"defect": "N on O's site", "site": ["O", "4g", 0.2463, 0.4523, 0.1157]}, "method": {"name": "HSE06 supercell at one k-point, with the atoms held where r²SCAN left them after a search in PBEsol, and corrected for its size", "program": "VASP 6.6.1, with our DFT code for the band gap and the permittivities, and pydefect 0.10.1 for the correction"}, "notes": ["Charges from +1 to −1 were calculated, in a supercell of 104 atoms whose images lie 12.3 Å apart. There, at one mean-value k-point, away from Γ, VASP relaxed twelve defect structures with PBEsol, and then, with r²SCAN, the best at each charge that the defect held. A relaxation stops, often at its first step in the second functional, once it is predicted to gain under 4 meV more in the first or 8 meV in the second, and that gain is counted. One that runs out of steps may have up to 50 meV left. The size correction (after Kumagai and Oba) uses a static permittivity of 4.5 to 8.0 by axis. Of three sites it is on the one that is lowest at a charge of −1, by 0.39 and 0.64 eV in PBEsol. Its other charges were started only there, and on another site its levels may differ.", "Each charge's spin was chosen at a k-point that splits degenerate levels, and in PBEsol unless another came close there, so a higher one may be the true one. Only the nearest neighbours are listed, so longer bonds may be left out.", "The remaining notes are on the crystal's structure and ground state.", "The gap in r²SCAN is typically 20 to 30% too narrow, by our tests."], "caution": "Some of these results are doubtful; see the notes after them.", "values": {"host_band_gap_eV": 5.9, "stable_charges": [1, 0, -1], "transition_levels": [{"charges": "+1/0", "above_valence_band_eV": 0.8, "below_conduction_band_eV": 5.1}, {"charges": "0/-1", "above_valence_band_eV": 1.56, "below_conduction_band_eV": 4.34}]}, "structure": {"cell": {"a": 6.426, "b": 6.157, "c": 10.733, "beta": 103.28}, "sites": [["Rb", "2e", 0, 0.1628, 0.25], ["Zn", "2f", 0.5, 0.5605, 0.25], ["H", "4g", 0.0687, 0.341, 0.589], ["Se", "4g", 0.2954, 0.311, 0.9886], ["Cl", "2f", 0.5, 0.9338, 0.25], ["O", "4g", 0.0326, 0.2155, 0.926], ["O", "4g", 0.2463, 0.4523, 0.1157], ["O", "4g", 0.3135, 0.491, 0.3835]], "relaxed_in": "r²SCAN", "starting_structure": "a measured one from the Crystallography Open Database"}, "ground_state": {"method": "r²SCAN", "program": "our DFT code", "energy_above_hull_meV_per_atom": 0, "magnetic_order": "none"}, "notes_on_the_results": {"notes": ["VASP then ran HSE06 on three of the defect's structures and on the perfect cell, with the atoms held. Those are the states that were stable in r²SCAN or might become so, and the hybrid hasn't tested any other charge. The valence-band top is the perfect cell's highest level, moved by r²SCAN's step from its k-point to the true top, and the gap of 5.9 eV is HSE06's by our DFT code.", "As the Fermi level rises through the gap, the defect's charge goes from +1 to 0, then −1. (+1/0) lies 0.80 eV above the valence-band top and 5.10 eV below the conduction-band bottom. (0/−1) lies 1.56 eV above the valence-band top and 4.34 eV below the conduction-band bottom.", "Counting from the valence-band top, the study from r²SCAN's energies, in the same gap, has (+1/0) at 0.81 eV; (0/−1) at 1.63 eV.", "At a charge of −1, it has 1 H at 1.06 Å, 1 Se at 1.73 Å and 1 Zn at 1.96 Å, where O had 1 H at 1.69 Å, 1 Se at 1.71 Å and 1 Zn at 2.02 Å. At a charge of 0, with one unpaired electron and 73% of the atoms' spin on one N, it has 1 H at 1.10 Å, 1 Se at 1.83 Å and 1 Zn at 2.01 Å, where O had 1 H at 1.69 Å, 1 Se at 1.71 Å and 1 Zn at 2.02 Å. At a charge of +1, with two unpaired electrons and 71% of the atoms' spin on one N, it has 1 H at 1.80 Å, 1 Se at 1.87 Å and 1 Zn at 2.09 Å, where O had 1 H at 1.69 Å, 1 Se at 1.71 Å and 1 Zn at 2.02 Å.", "In the study in r²SCAN, the last hole at a charge of +1 is bound hardly more deeply, if at all, than one that traps itself in the perfect crystal, which gains 0.80 eV with its self-interaction avoided. So it may belong or pass to the host, and that charge may not be stable. HSE06 often makes so wide a gap too narrow, by a few tenths of an eV or, in the widest, by over 2 eV, so levels may lie further from one edge or both than is given, and one just inside the true gap may be missed."], "on_the_method": {"known_error": "Only two deep acceptors' levels were checked, which were 0.06 and 0.13 eV deeper than measured."}}, "run_times": {"this_property": ["Our DFT code, r²SCAN single point (26 atoms, 24 k-points): 14 s on 4 vCPUs (Intel Xeon).", "Our DFT code, HSE06 single point with band energies (26 atoms, 12 k-points, bands at 1 k-point): 61 s on 16 vCPUs (Intel Xeon).", "Our DFT code, r²SCAN single point with band energies (26 atoms, 48 k-points, bands at 4 k-points): 13 s on 16 vCPUs (Intel Xeon).", "Our DFT code, r²SCAN DFPT Γ-point phonons, permittivity and Born charges with their ground state (26 atoms, 24 k-points, further k-points of its own for the field's response): 77 s on 16 vCPUs (Intel Xeon).", "pydefect, finite-size charge corrections, 13 runs: 2 to 4 s each on 4 vCPUs, summing to 34 s.", "Its runs, timed or not, include those on the perfect crystal, and the semilocal search for the defect's structures."]}}